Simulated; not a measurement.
{"formula": "C8H18F6O6P2S2", "space_group": "R-3m", "property": "band gap", "method": {"name": "HSE06, without phonons or spin–orbit coupling, but for the values that name the coupling", "program": "dft", "known_error": "In our tests on crystals of molecules or rare-gas atoms, HSE06's gap was 2 to 4.6 eV narrower than our G₀W₀'s and 3.8 narrower than one measured band gap, though 0.3 above one edge of absorption."}, "notes": ["Coordinates of k are in the reciprocal axes of the conventional cell."], "structure": {"cell": {"a": 9.056, "c": 17.493}, "sites": [["C", "6c", 0, 0, 0.104], ["C", "18h", 0.1086, 0.8914, 0.5923], ["H", "18h", 0.1094, 0.8906, 0.6548], ["H", "36i", 0.0401, 0.2793, 0.5712], ["P", "6c", 0, 0, 0.437], ["O", "18h", 0.0901, 0.9099, 0.2285], ["S", "6c", 0, 0, 0.2092], ["F", "18h", 0.0798, 0.9202, 0.9233]], "relaxed_in": "r²SCAN+rVV10", "starting_structure": "a measured one from the Crystallography Open Database"}, "values": {"band_gap_eV": 6.82, "gap_type": "indirect", "valence_top_at": "zone-boundary point k = (0, 0, 1.5)", "conduction_bottom_at": "zone-boundary point k = (0.5, 0, 0.5)", "least_direct_gap_eV": 6.85, "least_direct_gap_at": "Γ", "band_gap_with_spin_orbit_eV": 6.82}, "ground_state": {"method": "r²SCAN+rVV10", "program": "dft", "energy_above_hull_meV_per_atom": 279, "band_gap_eV": 5.59, "magnetic_order": "none"}, "notes_on_the_results": {"notes": ["Spin–orbit coupling doesn't change the gap in r²SCAN on this structure, and so is taken not to change HSE06's.", "The remaining notes are on the crystal's structure and ground state.", "Its volume ends 5% smaller than in the measured structure from which it began. The calculation leaves out thermal and zero-point expansion."]}, "run_times": {"this_property": ["HSE06 single point with band energies (42 atoms, 3×3×3 k-mesh, bands at 3 k-points): 35 s on 16 vCPUs (AMD EPYC).", "r²SCAN single point (42 atoms, 3×3×3 k-mesh): 8 s on 4 vCPUs (AMD EPYC).", "r²SCAN single point (42 atoms, 5×5×5 k-mesh): 8 s on 16 vCPUs (AMD EPYC).", "r²SCAN single point with band energies, 3 runs (42 atoms, 3×3×3 k-mesh): from 7 s (bands at 11 k-points) to 10 s (bands at 30 k-points) on 16 vCPUs (AMD EPYC), summing to 25 s.", "r²SCAN+SOC single point with band energies (42 atoms, 3×3×3 k-mesh, with a search for the band edges over many further k-points): 14 s on 16 vCPUs (AMD EPYC).", "Together these used 22 vCPU-minutes.", "Of these, the runs added for a study of the band edges with spin–orbit coupling (methods run: r²SCAN, r²SCAN+SOC) used 13 vCPU-minutes.", "A calculation may also rest on runs that weren't added for it."]}}